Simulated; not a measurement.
{"material": "amorphous SiO₂/largely crystalline HfO₂ with an oxide layer of 50% La and 50% U", "family": "dipole layers between amorphous silica and largely crystalline hafnia", "design": {"dopant": "U", "codopant": "La", "share": 50}, "added_cations_1e14_per_cm2": {"La": 3.63, "U": 3.63}, "method": "Learned potentials made this structure. NEP89 quenched the two films, and PET-MAD relaxed them, and then, with every mass set to 25 u, melted the middle of the stack at 5000 K, held it at 3200 K for 4.5 ps, cooled it to 1400 K in 9 ps and then to 100 K, and relaxed it. r²SCAN at 500 eV (PAW, Γ point, dipole correction) then relaxed it for up to 12 steps, towards 0.12 eV/Å. Atoms tagged 0 stayed where the potentials put them, and those tagged 2 moved as one body. The undoped stacks' and crystalline oxides' values were calculated beforehand in the DFT code, with the same PAW files. A threshold shift is the vacuum step of a blank, which is the same stack with a layer of HfO₂, less this stack's.", "check_against_measurements": "This method missed its check: for six elements, differences between mean shifts were 0.32 V off, where 0.25 was allowed and predicting no change gives 0.44. That supports a large change's direction, and not its size. The other quantities are unchecked. No measured shift was compared for U.", "limits": "There is no silicon channel, gate metal or fixed charge, and the layer was put at the interface by hand. The potentials have no explicit long-range electrostatics. PET-MAD's energies favour large dipoles more than r²SCAN's do, so it probably exaggerates differences between layers. The slab's free faces can set its gap. The melt's height is fixed by an assumed volume for each oxide, which the added thickness mostly repeats.", "note": "This is one small glass. Its step scatters from glass to glass by 0.6 to 1.2 V, depending on the layer, so only the mean of many is a prediction. A state's shares are as the DFT code divides it among the atoms, and another division would give other shares.", "zero_of_the_shifts": "The blank only adds HfO₂ to HfO₂, which should shift nothing, yet its vacuum step lies 0.26 ± 0.05 V from that of the stack with no layer, for an unknown cause. So the zero of these shifts is unsure by about that much, and those from the blank were mostly more negative than the measured ones.", "threshold_shift_of_all_cells_V": {"mean": -0.339, "standard_error": 0.064, "cells": 125, "mean_from_the_stack_with_no_layer": -0.081}, "r2SCAN": {"vacuum_step_hafnia_less_silica_eV": -1.46, "slab_gap_eV": 1.774, "highest_filled_state_shares": {"O": 0.95, "Si": 0.0, "Hf": 0.05, "U": 0.0, "La": 0.0}, "lowest_empty_state_shares": {"O": 0.13, "Si": 0.0, "Hf": 0.01, "U": 0.86, "La": 0.0}, "threshold_shift_V": 0.032, "largest_force_left_eV_per_angstrom": 0.086, "dopants": {"La": {"effective_coordination_number": 5.25, "oxygen_bond_angstrom": 2.435, "share_of_its_oxygens_on_Si": 0.39, "share_of_its_oxygens_on_Hf": 0.56}, "U": {"effective_coordination_number": 4.81, "oxygen_bond_angstrom": 2.037, "share_of_its_oxygens_on_Si": 0.27, "share_of_its_oxygens_on_Hf": 0.73}}, "Si_O_Si_bridges": 40, "oxygens_on_one_Si": 16, "O_O_bonds": 0}, "structure_from_the_learned_potentials": {"cell_angstrom": [10.5, 10.5, 30.0], "elements": "O Si Si Si O O O Si O O O Si Si O Si O Si Si Si O Si O O Si O O O Si Si O O O O O Si O O Si O O Si O O O O Si O O Si O O O O Si O Si O O O Si Si O O Si O O O O O O O O O O O O O O O Hf O O O Hf O O O Hf O O Hf O Hf O O O O Hf O O O Hf O O Hf O O Hf Hf Hf O O O Hf O Hf O O O O O Hf Hf Hf Hf O O O Hf Hf O O Hf O O O Hf Hf Hf O Hf O O O U O U La U La O O O O O U O O O O O O O O La La O O O O", "tags": "00111100000110111001000110100110001110100111110011010100111110001101111012212111111212121221211121122221122121122121221212122111122212221121222111111111111111111111111111", "positions_angstrom": [[3.377, 3.662, 5.846], [4.443, 4.417, 6.83], [7.238, 6.679, 8.975], [5.719, 0.192, 16.615], [6.105, 7.778, 14.214], [1.182, 7.178, 12.151], [4.053, 10.207, 8.294], [3.452, 9.07, 7.292], [10.32, 10.194, 5.659], [0.429, 7.787, 6.942], [9.6, 4.135, 7.157], [3.534, 9.296, 11.829], [5.056, 0.145, 9.474], [0.727, 4.237, 5.202], [9.611, 1.763, 14.671], [4.872, 1.743, 9.562], [0.845, 8.43, 11.17], [1.226, 7.245, 8.291], [0.24, 4.218, 8.276], [2.975, 6.944, 14.135], [5.361, 7.169, 6.774], [0.87, 9.965, 8.114], [9.397, 2.346, 5.168], [10.03, 9.69, 13.478], [0.734, 1.278, 9.971], [4.699, 8.564, 6.387], [8.79, 3.106, 14.273], [9.644, 3.925, 5.57], [10.428, 0.563, 8.789], [2.077, 9.497, 11.15], [9.12, 10.378, 9.426], [4.219, 6.012, 6.707], [7.773, 5.666, 7.802], [6.551, 6.678, 5.782], [1.036, 2.75, 10.549], [5.059, 3.967, 10.781], [10.461, 3.709, 9.757], [0.819, 9.331, 6.614], [1.077, 4.882, 14.582], [2.749, 7.837, 8.129], [1.814, 3.294, 6.048], [8.106, 7.968, 9.418], [6.313, 1.74, 16.772], [3.668, 9.876, 13.332], [6.202, 6.96, 18.473], [2.659, 6.689, 12.553], [6.019, 4.172, 6.437], [0.948, 5.666, 8.387], [7.828, 9.526, 9.911], [6.556, 10.193, 9.108], [9.992, 1.498, 7.536], [10.132, 9.171, 11.932], [1.41, 1.772, 5.638], [4.134, 3.162, 9.74], [2.364, 9.515, 6.163], [7.235, 5.285, 6.292], [3.751, 7.662, 11.806], [2.616, 3.041, 10.286], [0.606, 7.837, 9.69], [7.283, 3.384, 13.747], [6.26, 4.836, 11.386], [4.112, 3.984, 8.354], [5.928, 7.349, 8.302], [10.37, 1.303, 5.954], [6.978, 5.731, 10.259], [0.714, 2.978, 12.097], [1.483, 3.366, 7.646], [7.489, 9.616, 11.468], [4.665, 10.005, 10.92], [7.321, 3.903, 12.209], [2.778, 5.115, 12.268], [8.346, 4.826, 5.176], [3.586, 6.274, 18.726], [3.425, 5.282, 23.014], [10.424, 0.031, 23.011], [5.635, 5.779, 12.538], [6.924, 7.809, 22.824], [7.368, 4.183, 17.512], [1.487, 3.454, 20.294], [4.485, 9.014, 21.287], [5.139, 7.122, 21.16], [1.659, 0.448, 16.673], [2.557, 8.587, 17.334], [10.425, 3.808, 24.4], [8.698, 1.087, 21.183], [8.673, 2.514, 24.771], [6.348, 9.285, 20.426], [1.674, 1.145, 23.294], [10.088, 7.18, 16.508], [5.174, 7.767, 24.779], [3.425, 3.807, 24.396], [1.883, 4.394, 17.683], [5.176, 1.144, 23.294], [4.745, 3.91, 17.267], [1.661, 6.559, 21.214], [2.997, 1.501, 18.73], [3.423, 2.556, 22.81], [5.017, 2.784, 15.498], [4.921, 0.863, 21.133], [1.678, 4.954, 24.83], [3.424, 0.029, 23.008], [8.674, 6.4, 23.311], [1.674, 2.514, 24.764], [2.933, 2.533, 15.736], [2.222, 5.288, 19.749], [8.675, 10.211, 24.828], [10.425, 5.284, 23.018], [7.088, 7.331, 20.321], [10.423, 9.064, 24.406], [2.54, 0.501, 14.673], [3.426, 9.047, 19.726], [5.174, 2.513, 24.766], [10.417, 2.559, 22.812], [10.383, 2.158, 20.538], [5.175, 4.953, 24.829], [10.437, 7.546, 20.47], [10.415, 7.811, 22.825], [8.672, 7.768, 24.786], [1.707, 1.085, 21.188], [6.923, 2.557, 22.811], [5.082, 9.91, 17.849], [8.674, 1.147, 23.296], [8.235, 2.316, 17.746], [5.177, 6.396, 23.307], [6.926, 3.806, 24.399], [4.495, 6.887, 16.281], [0.516, 6.196, 19.07], [8.762, 6.634, 21.249], [6.954, 0.79, 20.241], [3.424, 9.062, 24.403], [6.926, 5.282, 23.016], [1.676, 10.209, 24.824], [1.996, 10.091, 18.587], [5.173, 10.209, 24.825], [1.672, 7.768, 24.778], [8.676, 4.955, 24.832], [4.461, 7.942, 18.021], [3.299, 2.207, 20.592], [6.925, 9.062, 24.405], [4.534, 0.615, 15.518], [1.675, 6.397, 23.308], [6.925, 0.029, 23.011], [3.422, 7.807, 22.822], [9.15, 3.178, 19.406], [1.414, 2.505, 17.297], [8.718, 7.775, 19.064], [2.038, 3.612, 13.629], [8.946, 9.248, 16.858], [5.69, 4.533, 18.806], [1.772, 6.694, 16.22], [6.412, 2.489, 19.342], [0.726, 2.027, 14.768], [10.041, 3.322, 17.008], [7.962, 0.449, 18.555], [0.558, 9.177, 19.552], [5.123, 6.205, 14.46], [0.398, 1.265, 18.737], [8.925, 8.952, 14.377], [6.297, 2.081, 13.932], [6.85, 9.768, 15.949], [9.351, 0.723, 13.431], [3.007, 1.986, 13.227], [4.036, 4.462, 14.613], [9.059, 1.144, 16.081], [6.791, 10.006, 13.506], [9.167, 5.6, 17.855], [6.829, 5.17, 20.153], [3.992, 4.052, 20.155], [6.553, 4.396, 14.818], [0.996, 9.796, 14.18]]}, "structure_after_r2SCAN": {"cell_angstrom": [10.5, 10.5, 30.0], "elements": "O Si Si Si O O O Si O O O Si Si O Si O Si Si Si O Si O O Si O O O Si Si O O O O O Si O O Si O O Si O O O O Si O O Si O O O O Si O Si O O O Si Si O O Si O O O O O O O O O O O O O O O Hf O O O Hf O O O Hf O O Hf O Hf O O O O Hf O O O Hf O O Hf O O Hf Hf Hf O O O Hf O Hf O O O O O Hf Hf Hf Hf O O O Hf Hf O O Hf O O O Hf Hf Hf O Hf O O O U O U La U La O O O O O U O O O O O O O O La La O O O O", "tags": "00111100000110111001000110100110001110100111110011010100111110001101111012212111111212121221211121122221122121122121221212122111122212221121222111111111111111111111111111", "positions_angstrom": [[3.377, 3.662, 5.846], [4.443, 4.417, 6.83], [7.248, 6.681, 8.96], [5.98, 0.086, 16.609], [6.368, 7.629, 14.164], [1.334, 7.132, 12.157], [4.053, 10.207, 8.294], [3.452, 9.07, 7.292], [10.32, 10.194, 5.659], [0.429, 7.787, 6.942], [9.6, 4.135, 7.157], [3.673, 9.226, 11.784], [5.109, 0.131, 9.424], [0.727, 4.237, 5.202], [9.82, 1.715, 14.64], [4.95, 1.728, 9.504], [0.961, 8.38, 11.178], [1.226, 7.245, 8.291], [0.24, 4.218, 8.276], [3.182, 6.873, 14.132], [5.361, 7.169, 6.774], [0.87, 9.965, 8.114], [9.397, 2.346, 5.168], [10.224, 9.636, 13.468], [0.753, 1.269, 9.971], [4.699, 8.564, 6.387], [9.003, 3.049, 14.205], [9.644, 3.925, 5.57], [10.428, 0.563, 8.789], [2.191, 9.45, 11.172], [9.137, 10.381, 9.44], [4.219, 6.012, 6.707], [7.773, 5.666, 7.802], [6.551, 6.678, 5.782], [1.104, 2.733, 10.535], [5.161, 3.897, 10.758], [10.519, 3.705, 9.773], [0.819, 9.331, 6.614], [1.317, 4.768, 14.626], [2.749, 7.837, 8.129], [1.814, 3.294, 6.048], [8.143, 7.955, 9.382], [6.578, 1.626, 16.753], [3.899, 9.761, 13.303], [6.538, 6.809, 18.444], [2.813, 6.641, 12.555], [6.019, 4.172, 6.437], [0.948, 5.666, 8.387], [7.86, 9.502, 9.88], [6.6, 10.161, 9.058], [9.992, 1.498, 7.536], [10.243, 9.111, 11.932], [1.41, 1.772, 5.638], [4.197, 3.132, 9.714], [2.364, 9.515, 6.163], [7.235, 5.285, 6.292], [3.881, 7.597, 11.755], [2.692, 2.991, 10.286], [0.646, 7.823, 9.708], [7.489, 3.303, 13.68], [6.361, 4.77, 11.344], [4.112, 3.984, 8.354], [5.928, 7.349, 8.302], [10.37, 1.303, 5.954], [7.03, 5.725, 10.247], [0.855, 2.948, 12.114], [1.483, 3.366, 7.646], [7.542, 9.567, 11.444], [4.747, 9.983, 10.867], [7.458, 3.866, 12.157], [2.904, 5.056, 12.268], [8.346, 4.826, 5.176], [3.881, 6.139, 18.652], [3.804, 5.09, 22.969], [10.803, -0.161, 22.966], [5.706, 5.695, 12.502], [7.303, 7.617, 22.779], [7.668, 4.063, 17.457], [1.853, 3.312, 20.379], [4.848, 8.86, 21.276], [5.498, 6.964, 21.102], [1.948, 0.293, 16.636], [2.89, 8.462, 17.333], [10.804, 3.616, 24.355], [9.072, 0.906, 21.14], [9.052, 2.322, 24.726], [6.716, 9.134, 20.406], [2.053, 0.953, 23.249], [10.42, 7.077, 16.511], [5.553, 7.575, 24.734], [3.804, 3.615, 24.352], [2.231, 4.166, 17.7], [5.555, 0.952, 23.249], [5.051, 3.805, 17.235], [2.025, 6.393, 21.168], [3.304, 1.387, 18.69], [3.802, 2.364, 22.765], [5.284, 2.681, 15.478], [5.275, 0.706, 21.086], [2.057, 4.762, 24.786], [3.803, -0.163, 22.963], [9.054, 6.208, 23.266], [2.053, 2.322, 24.72], [3.197, 2.383, 15.681], [2.565, 5.113, 19.722], [9.054, 10.019, 24.783], [10.804, 5.092, 22.973], [7.448, 7.182, 20.313], [10.803, 8.872, 24.361], [2.8, 0.383, 14.618], [3.772, 8.897, 19.731], [5.554, 2.321, 24.721], [10.796, 2.367, 22.768], [10.736, 2.02, 20.524], [5.554, 4.761, 24.784], [10.808, 7.385, 20.441], [10.795, 7.619, 22.78], [9.051, 7.576, 24.741], [2.074, 0.888, 21.125], [7.302, 2.365, 22.766], [5.334, 9.83, 17.858], [9.053, 0.955, 23.251], [8.518, 2.201, 17.753], [5.556, 6.204, 23.262], [7.305, 3.614, 24.354], [4.808, 6.836, 16.249], [0.88, 6.045, 19.016], [9.134, 6.462, 21.199], [7.305, 0.646, 20.229], [3.804, 8.87, 24.358], [7.306, 5.09, 22.971], [2.055, 10.017, 24.78], [2.344, 9.956, 18.592], [5.552, 10.017, 24.781], [2.051, 7.576, 24.733], [9.055, 4.763, 24.787], [4.794, 7.824, 18.029], [3.644, 2.052, 20.557], [7.304, 8.87, 24.36], [4.824, 0.495, 15.472], [2.054, 6.205, 23.263], [7.304, -0.163, 22.966], [3.801, 7.615, 22.778], [9.505, 3.039, 19.398], [1.67, 2.327, 17.22], [9.062, 7.648, 19.044], [2.241, 3.522, 13.604], [9.245, 9.129, 16.833], [6.029, 4.405, 18.771], [2.1, 6.506, 16.329], [6.786, 2.379, 19.315], [0.943, 1.962, 14.786], [10.345, 3.236, 17.023], [8.275, 0.32, 18.533], [0.912, 9.023, 19.535], [5.328, 6.109, 14.433], [0.724, 1.116, 18.7], [9.158, 8.888, 14.398], [6.534, 1.983, 13.88], [7.096, 9.629, 15.969], [9.555, 0.666, 13.419], [3.209, 1.887, 13.178], [4.222, 4.37, 14.637], [9.298, 1.098, 16.057], [6.949, 9.917, 13.514], [9.455, 5.514, 17.867], [7.222, 5.019, 20.095], [4.359, 3.904, 20.099], [6.75, 4.283, 14.776], [1.213, 9.764, 14.113]]}, "run_times": ["melt and quench of 2 cells with the learned potential PET-MAD, 64 runs (170 atoms): 2,102 to 7,234 s each on 4 vCPUs (AMD EPYC, Intel Xeon).", "r²SCAN relaxation, 128 runs (170 atoms): 391 to 4,549 s each on 16 vCPUs (AMD EPYC, Intel Xeon).", "HSE06 single point, 4 runs (170 atoms): 601 to 2,364 s each on 16 vCPUs (AMD EPYC, Intel Xeon)."]}